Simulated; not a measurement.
{"formula": "LaMgPd4Al2", "space_group": "R-3m", "property": "relaxed structure and formation energy", "method": {"name": "r²SCAN", "program": "dft", "known_error": "On alloys and other crystals with few anions or none in our tests, it missed measured formation enthalpies by 0.05 eV per atom and volumes by 1.5% on average. Its competing phases and elements may have used any of our builds. Put on one zero, their energies agreed within 0.13 meV per atom in nine of ten, but about one magnetic run in fifty ended in another state."}, "notes": ["A learned potential took the relaxation's first steps, and DFT finished it. No distortion of lower symmetry was looked for, except any that an order of spins or orbitals brings, so the crystal may be unstable against one.", "The hull is built from a list of measured and predicted phases of these elements, in the same method. Most of those were relaxed by a learned potential and then loosely by DFT, which in a few left the potential's cell as it was.", "In our tests the cohesive energies of 22 transition metals missed by 0.4 eV per atom on average, and a compound carries its elements' errors in proportion.", "The states at the Fermi level are averaged over about 0.1 eV.", "A label such as Pd1 counts that element's sites, in the structure's order.", "Our list of phases has no other structure of this formula, so none was compared."], "values": {"formation_energy_eV_per_atom": -0.84, "energy_above_hull_meV_per_atom": 31, "cohesive_energy_eV_per_atom": 4.49, "band_gap_eV": 0.0, "states_at_fermi_level_per_eV_per_atom": 0.44, "unenhanced_sommerfeld_coefficient_mJ_per_K2_per_mol_of_atoms": 1.05, "density_g_per_cm3": 7.45, "volume_Å3_per_atom": 17.91, "magnetic_order": "none", "dimensions_of_bonding": 3, "is_polar": false, "nearest_neighbours_Å": {"Mg–Pd": 2.56, "Pd–Al": 2.6, "La–Pd": 3.12}, "neighbours": {"La": "8 Pd (6 at 3.12 and 2 at 3.51 Å) and 6 Al at 3.63 Å", "Mg": "8 Pd (2 at 2.56 and 6 at 2.66 Å) and 6 Al at 3.07 Å", "Pd1": "4 Al (3 at 2.64 and 1 at 2.73 Å), 3 Mg at 2.66 Å, 6 Pd (3 at 2.98 and 3 at 3.11 Å) and 1 La at 3.51 Å", "Pd2": "1 Mg at 2.56 Å, 3 Al at 2.60 Å, 3 Pd at 2.98 Å and 3 La at 3.12 Å", "Al": "7 Pd (3 at 2.60, 3 at 2.64 and 1 at 2.73 Å), 3 Mg at 3.07 Å and 3 La at 3.63 Å"}, "lowest_mixture_of_other_formulas": [{"formula": "LaPd2Al", "space_group": "Pnma", "share_of_atoms": 0.5, "formation_energy_eV_per_atom": -0.905, "structure_is_by_analogy": true}, {"formula": "MgPd2Al", "space_group": "P4/mmm", "share_of_atoms": 0.5, "formation_energy_eV_per_atom": -0.838, "structure_is_from": "Alexandria"}], "energy_above_that_mixture_meV_per_atom": 31}, "structure": {"cell": {"a": 4.316, "c": 26.634}, "sites": [["La", "3a", 0, 0, 0], ["Mg", "3b", 0, 0, 0.5], ["Pd", "6c", 0, 0, 0.1317], ["Pd", "6c", 0, 0, 0.404], ["Al", "6c", 0, 0, 0.2343]], "relaxed_in": "r²SCAN", "before_relaxation": {"source": "a calculated one from the Alexandria database", "space_group": "R-3m", "cell": {"a": 4.34, "c": 26.793}, "sites": [["La", "3a", 0, 0, 0], ["Mg", "3b", 0, 0, 0.5], ["Pd", "6c", 0, 0, 0.1313], ["Pd", "6c", 0, 0, 0.4029], ["Al", "6c", 0, 0, 0.2352]]}}, "notes_on_the_results": {"notes": ["The formation energy is relative to double hcp La, hcp Mg, fcc Pd (ferromagnetic in r²SCAN, unlike the real metal; the moments lower that metal by about 10 meV per Pd atom) and fcc Al.", "No lower state came from starting with parallel spins."]}, "run_times": {"relaxation_and_ground_state": ["The learned potential PET-MAD, first guess at the structure, which DFT may not use (8 atoms): 13 s on 4 vCPUs (AMD EPYC).", "r²SCAN single point, 5 runs (8 atoms): from 11 s (81 k-points, spin-polarised) to 21 s (722 k-points) on 4 vCPUs (AMD EPYC), summing to 70 s.", "r²SCAN relaxation (8 atoms, 338 k-points, 5 steps): 9 s on 16 vCPUs (AMD EPYC).", "r²SCAN single point with band energies (8 atoms, 392 k-points, bands at 156 k-points): 8 s on 16 vCPUs (AMD EPYC).", "Together these used 10 vCPU-minutes."]}}